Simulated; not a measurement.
{"material": "Cu(111) on BAs(110) (zinc blende structure)", "family": "metal films on covalent crystals", "design": {"metal": "Cu(111)", "substrate": "BAs(110)"}, "interface": "Cu(111) on BAs(110) (zinc blende structure)", "metal_structure": "fcc", "model": "A clean film on a clean face, at 0 K. It is strained to a common cell with at least six of its atoms to a layer, and never to a smaller one or a multiple of that, even where the two lattices match, so it usually meets the face at many different sites. The work of adhesion is the work to part them, or twice the metal's surface energy if that is less. The contact angle follows from it by the Young–Dupré equation.", "method": "r²SCAN+rVV10 with PAW at 450 eV, in the DFT code. The learned potential PET-MAD searched for the face's reconstruction and the film's placing, and DFT relaxed the lowest that it found, with the ceramic's lower half held and the film's outer layers rigid. There is no dipole correction. Each material's crystal and surface energy, and an insulator's band edges, were calculated once beforehand, and aren't among this design's timed runs.", "check_against_measurements": {"summary": "This method failed its check. The work of adhesion was compared with published wetting, mostly read at second hand. Nearly all is of liquid drops, whose works were divided by 0.78, the median ratio of the liquids' measured tensions to the calculated surface energies. On 27 pairs, changes were 0.65 J/m² off, where 0.45 was allowed and predicting none gives 0.61, and the values were 0.7 J/m² too high on average, perhaps because the measured faces were oxidised. Changes of metal on one crystal were 0.44 off, against 0.70, and changes of crystal 0.92, against 0.36. The angle was not scored, and the height and the barrier are unchecked. Only six of the listed crystals were compared, and no film of Sb, Bi or a compound.", "properties": {}}, "work_of_adhesion_J_per_m2": 2.11, "work_to_part_J_per_m2": 2.11, "work_to_part_before_sides_relax_J_per_m2": 3.32, "work_to_part_by_PET_MAD_J_per_m2": 1.73, "given_back_as_sides_relax_J_per_m2": {"film": 0.13, "ceramic": 1.08}, "contact_angle_degrees": 82, "metal_surface_energy_J_per_m2": 1.85, "ceramic_surface_energy_mean_of_both_faces_J_per_m2": 1.72, "first_layer_above_highest_ceramic_atom_angstrom": 1.83, "first_layer_to_nearest_ceramic_atom": {"Cu–As": {"least_angstrom": 2.28, "mean_angstrom": 2.62, "film_atoms": 17, "film_atoms_near_the_least": 10, "near_means_within_angstrom": 0.35}, "Cu–B": {"least_angstrom": 2.06, "mean_angstrom": 2.51, "film_atoms": 17, "film_atoms_near_the_least": 10, "near_means_within_angstrom": 0.35}}, "in_the_top_angstrom_of_a_cell_of_the_bare_face": "1 As and 1 B", "area_angstrom2": 96.7, "film_principal_strains": [0.0359, 0.0003], "angle_as_laid_between_film_shortest_in_plane_bond_and_face_shortest_repeat_degrees": 19.5, "k_mesh": [4, 2, 1], "electron_barrier_with_HSE06_edges_eV": 1.54, "ceramic_HSE06_gap_on_its_mesh_eV": 1.84, "barrier_range_over_the_middle_atoms_eV": 0.18, "barrier_definition": "The bulk's HSE06 conduction edge, lined up on the electrostatic potential at the slab's middle atoms, less the slab's r²SCAN+rVV10 Fermi level. The range is the span of those atoms' line-ups. That span is between single sites of a thin, relaxed slab, and isn't the mean's error. In 173 test designs the innermost atoms alone moved the mean by at most about 0.25 eV.", "bulk_HSE06_and_r2SCAN_edges_seconds_on_16_CPUs": 22, "structure_relaxed_by_PET_MAD": {"cell_angstrom": [[6.752, 0.0, 0.0], [0.0, 14.324, 0.0], [0.0, 0.0, 26.112]], "elements": ["As", "As", "As", "As", "As", "As", "B", "B", "B", "B", "B", "B", "As", "As", "As", "As", "As", "As", "B", "B", "B", "B", "B", "B", "As", "As", "As", "As", "As", "As", "B", "B", "B", "B", "B", "B", "As", "As", "As", "As", "As", "As", "B", "B", "B", "B", "B", "B", "As", "As", "As", "As", "As", "As", "B", "B", "B", "B", "B", "B", "Cu", "Cu", "Cu", "Cu", "Cu", "Cu", "Cu", "Cu", "Cu", "Cu", "Cu", "Cu", "Cu", "Cu", "Cu", "Cu", "Cu", "Cu", "Cu", "Cu", "Cu", "Cu", "Cu", "Cu", "Cu", "Cu", "Cu", "Cu", "Cu", "Cu", "Cu", "Cu", "Cu", "Cu", "Cu", "Cu", "Cu", "Cu", "Cu", "Cu", "Cu", "Cu", "Cu", "Cu", "Cu", "Cu", "Cu", "Cu", "Cu", "Cu", "Cu", "Cu", "Cu", "Cu", "Cu", "Cu", "Cu", "Cu", "Cu", "Cu", "Cu", "Cu", "Cu", "Cu", "Cu", "Cu", "Cu", "Cu"], "positions_angstrom": [[3.379, 4.579, 5.5], [3.379, 9.353, 5.5], [3.379, 14.128, 5.5], [0.002, 4.579, 5.5], [0.002, 9.353, 5.5], [0.002, 14.128, 5.5], [1.691, 13.168, 6.238], [1.691, 3.619, 6.238], [1.691, 8.393, 6.238], [5.067, 13.168, 6.238], [5.067, 3.619, 6.238], [5.067, 8.393, 6.238], [0.001, 1.242, 7.475], [0.001, 6.016, 7.475], [0.001, 10.791, 7.475], [3.378, 1.242, 7.475], [3.378, 6.016, 7.475], [3.378, 10.791, 7.475], [1.69, 2.405, 7.365], [1.69, 7.179, 7.365], [1.69, 11.954, 7.365], [5.066, 2.405, 7.365], [5.066, 7.179, 7.365], [5.066, 11.954, 7.365], [1.688, 3.581, 9.118], [1.688, 8.356, 9.118], [1.688, 13.13, 9.118], [5.064, 3.581, 9.118], [5.064, 8.356, 9.118], [5.064, 13.13, 9.118], [0.0, 0.0, 9.118], [0.0, 4.775, 9.118], [0.0, 9.549, 9.118], [3.376, 0.0, 9.118], [3.376, 4.775, 9.118], [3.376, 9.549, 9.118], [0.007, 1.187, 10.839], [-0.003, 5.95, 10.887], [0.006, 10.759, 10.839], [3.378, 1.209, 10.8], [3.364, 5.968, 10.858], [3.38, 10.751, 10.85], [1.681, 2.349, 10.754], [1.682, 7.139, 10.805], [1.69, 11.918, 10.786], [5.071, 2.351, 10.771], [5.067, 7.127, 10.802], [5.07, 11.907, 10.769], [1.665, 3.492, 12.446], [1.695, 8.374, 12.477], [1.727, 13.13, 12.468], [5.012, 3.551, 12.436], [5.083, 8.386, 12.442], [5.077, 13.167, 12.384], [0.0, 14.35, 12.532], [-0.019, 4.734, 12.591], [0.009, 9.608, 12.52], [3.401, 14.317, 12.405], [3.326, 4.72, 12.488], [3.401, 9.58, 12.54], [5.63, 15.411, 14.287], [9.972, 14.596, 14.466], [7.462, 13.791, 14.54], [5.991, 17.932, 14.586], [10.379, 17.04, 14.418], [7.993, 16.273, 14.375], [6.342, 20.406, 14.318], [3.886, 19.637, 14.44], [8.305, 18.886, 14.556], [6.732, 22.978, 14.465], [4.388, 22.034, 14.584], [8.716, 21.328, 14.464], [7.054, 25.42, 14.263], [4.664, 24.672, 14.319], [9.165, 23.89, 14.51], [5.116, 27.081, 14.641], [9.411, 26.346, 14.471], [6.976, 15.133, 16.491], [4.612, 14.257, 16.523], [8.977, 13.421, 16.517], [7.397, 17.624, 16.549], [4.996, 16.761, 16.508], [9.367, 15.937, 16.492], [7.753, 20.179, 16.524], [5.376, 19.334, 16.515], [9.774, 18.443, 16.516], [8.166, 22.693, 16.52], [5.817, 21.824, 16.526], [10.139, 20.973, 16.531], [8.519, 25.204, 16.512], [6.149, 24.381, 16.456], [3.801, 23.504, 16.53], [6.604, 26.874, 16.54], [4.147, 26.006, 16.536], [8.419, 14.777, 18.556], [6.036, 13.935, 18.556], [3.653, 13.092, 18.556], [8.816, 17.305, 18.556], [6.433, 16.462, 18.556], [4.05, 15.62, 18.556], [9.214, 19.833, 18.556], [6.83, 18.99, 18.556], [4.447, 18.148, 18.556], [9.611, 22.36, 18.556], [7.228, 21.518, 18.556], [4.844, 20.675, 18.556], [10.008, 24.888, 18.556], [7.625, 24.046, 18.556], [5.242, 23.203, 18.556], [8.022, 26.573, 18.556], [5.639, 25.731, 18.556], [5.506, 15.339, 20.612], [9.876, 14.497, 20.612], [7.492, 13.654, 20.612], [5.904, 17.867, 20.612], [10.273, 17.024, 20.612], [7.89, 16.182, 20.612], [6.301, 20.394, 20.612], [3.918, 19.552, 20.612], [8.287, 18.709, 20.612], [6.698, 22.922, 20.612], [4.315, 22.08, 20.612], [8.684, 21.237, 20.612], [7.095, 25.45, 20.612], [4.712, 24.607, 20.612], [9.081, 23.765, 20.612], [5.109, 27.135, 20.612], [9.478, 26.292, 20.612]]}, "structure_relaxed_by_DFT": {"cell_angstrom": [[6.752, 0.0, 0.0], [0.0, 14.324, 0.0], [0.0, 0.0, 26.112]], "elements": ["As", "As", "As", "As", "As", "As", "B", "B", "B", "B", "B", "B", "As", "As", "As", "As", "As", "As", "B", "B", "B", "B", "B", "B", "As", "As", "As", "As", "As", "As", "B", "B", "B", "B", "B", "B", "As", "As", "As", "As", "As", "As", "B", "B", "B", "B", "B", "B", "As", "As", "As", "As", "As", "As", "B", "B", "B", "B", "B", "B", "Cu", "Cu", "Cu", "Cu", "Cu", "Cu", "Cu", "Cu", "Cu", "Cu", "Cu", "Cu", "Cu", "Cu", "Cu", "Cu", "Cu", "Cu", "Cu", "Cu", "Cu", "Cu", "Cu", "Cu", "Cu", "Cu", "Cu", "Cu", "Cu", "Cu", "Cu", "Cu", "Cu", "Cu", "Cu", "Cu", "Cu", "Cu", "Cu", "Cu", "Cu", "Cu", "Cu", "Cu", "Cu", "Cu", "Cu", "Cu", "Cu", "Cu", "Cu", "Cu", "Cu", "Cu", "Cu", "Cu", "Cu", "Cu", "Cu", "Cu", "Cu", "Cu", "Cu", "Cu", "Cu", "Cu", "Cu", "Cu"], "positions_angstrom": [[3.379, 4.579, 5.5], [3.379, 9.353, 5.5], [3.379, 14.128, 5.5], [0.002, 4.579, 5.5], [0.002, 9.353, 5.5], [0.002, 14.128, 5.5], [1.691, 13.168, 6.238], [1.691, 3.619, 6.238], [1.691, 8.393, 6.238], [5.067, 13.168, 6.238], [5.067, 3.619, 6.238], [5.067, 8.393, 6.238], [0.001, 1.242, 7.475], [0.001, 6.016, 7.475], [0.001, 10.791, 7.475], [3.378, 1.242, 7.475], [3.378, 6.016, 7.475], [3.378, 10.791, 7.475], [1.69, 2.405, 7.365], [1.69, 7.179, 7.365], [1.69, 11.954, 7.365], [5.066, 2.405, 7.365], [5.066, 7.179, 7.365], [5.066, 11.954, 7.365], [1.688, 3.581, 9.118], [1.688, 8.356, 9.118], [1.688, 13.13, 9.118], [5.064, 3.581, 9.118], [5.064, 8.356, 9.118], [5.064, 13.13, 9.118], [0.0, 0.0, 9.118], [0.0, 4.775, 9.118], [0.0, 9.549, 9.118], [3.376, 0.0, 9.118], [3.376, 4.775, 9.118], [3.376, 9.549, 9.118], [0.002, 1.185, 10.812], [-0.012, 5.944, 10.868], [0.007, 10.754, 10.821], [3.378, 1.204, 10.788], [3.355, 5.961, 10.847], [3.38, 10.746, 10.835], [1.678, 2.337, 10.734], [1.676, 7.132, 10.793], [1.691, 11.914, 10.775], [5.066, 2.349, 10.759], [5.062, 7.122, 10.791], [5.071, 11.905, 10.764], [1.636, 3.486, 12.41], [1.699, 8.373, 12.45], [1.729, 13.149, 12.426], [4.988, 3.553, 12.415], [5.088, 8.39, 12.41], [5.089, 13.167, 12.374], [0.009, 14.365, 12.52], [-0.04, 4.735, 12.587], [0.014, 9.613, 12.52], [3.408, 14.332, 12.415], [3.29, 4.717, 12.495], [3.407, 9.585, 12.544], [5.641, 15.417, 14.233], [9.978, 14.609, 14.451], [7.465, 13.757, 14.514], [6.022, 17.952, 14.528], [10.398, 17.039, 14.384], [7.999, 16.258, 14.318], [6.366, 20.43, 14.269], [3.914, 19.661, 14.402], [8.354, 18.89, 14.504], [6.73, 22.976, 14.454], [4.391, 22.055, 14.539], [8.718, 21.331, 14.42], [7.03, 25.421, 14.23], [4.629, 24.71, 14.277], [9.142, 23.892, 14.485], [5.102, 27.091, 14.615], [9.387, 26.348, 14.417], [6.976, 15.124, 16.433], [4.611, 14.255, 16.48], [8.98, 13.412, 16.463], [7.416, 17.611, 16.484], [5.014, 16.756, 16.448], [9.367, 15.937, 16.453], [7.756, 20.167, 16.474], [5.388, 19.319, 16.463], [9.794, 18.438, 16.462], [8.166, 22.679, 16.468], [5.812, 21.804, 16.472], [10.145, 20.97, 16.479], [8.509, 25.206, 16.47], [6.141, 24.371, 16.411], [3.797, 23.5, 16.475], [6.596, 26.857, 16.491], [4.143, 26.003, 16.489], [8.426, 14.77, 18.486], [6.043, 13.927, 18.486], [3.66, 13.085, 18.486], [8.823, 17.298, 18.486], [6.44, 16.455, 18.486], [4.057, 15.613, 18.486], [9.22, 19.825, 18.486], [6.837, 18.983, 18.486], [4.454, 18.14, 18.486], [9.617, 22.353, 18.486], [7.234, 21.511, 18.486], [4.851, 20.668, 18.486], [10.015, 24.881, 18.486], [7.632, 24.038, 18.486], [5.248, 23.196, 18.486], [8.029, 26.566, 18.486], [5.646, 25.723, 18.486], [5.513, 15.332, 20.541], [9.882, 14.489, 20.541], [7.499, 13.647, 20.541], [5.91, 17.859, 20.541], [10.279, 17.017, 20.541], [7.896, 16.174, 20.541], [6.308, 20.387, 20.541], [3.924, 19.545, 20.541], [8.294, 18.702, 20.541], [6.705, 22.915, 20.541], [4.322, 22.072, 20.541], [8.691, 21.23, 20.541], [7.102, 25.443, 20.541], [4.719, 24.6, 20.541], [9.088, 23.757, 20.541], [5.116, 27.128, 20.541], [9.485, 26.285, 20.541]]}, "run_times": ["search of a film's placings with PET-MAD (128 atoms): 70 s on 16 vCPUs (Intel Xeon).", "r²SCAN+rVV10 relaxation of a slab, 5 runs (60 to 128 atoms): 37 to 616 s each on 16 vCPUs (AMD EPYC, Intel Xeon).", "r²SCAN+rVV10 levels of a slab (128 atoms): 126 s on 16 vCPUs (AMD EPYC)."]}